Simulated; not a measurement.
{"formula": "CaCrO4", "space_group": "I4_1/amd", "property": "point defect", "of": {"defect": "Li on Ca's site"}, "method": {"name": "HSE06 supercell at one k-point, with the atoms held where r²SCAN left them after a search in PBEsol, and corrected for its size", "program": "VASP 6.6.1, with our DFT code for the band gap and the permittivities, and pydefect 0.10.1 for the correction", "known_error": "Only two deep acceptors' levels were checked, which were 0.06 and 0.13 eV deeper than measured; it binds localised holes less deeply than our study in r²SCAN, by up to 2 eV in the widest gaps."}, "notes": ["Charges from +1 to −1 were calculated, in a supercell of 48 atoms whose images lie 9.6 Å apart. There, at one mean-value k-point, away from Γ, VASP relaxed ten defect structures with PBEsol, and then, with r²SCAN, the best at each charge that the defect held. A relaxation stops, often at its first step in the second functional, once it is predicted to gain under 4 meV more in the first or 8 meV in the second, and that gain is counted. One that runs out of steps may have up to 50 meV left. The size correction (after Kumagai and Oba) uses a static permittivity of 7.0 to 9.9 by axis.", "Only the nearest neighbours are listed, so longer bonds may be left out.", "In such a compound of Cr, HSE06's gap may be too wide as well as too narrow, and the levels' depths err with it.", "The remaining notes are on the crystal's structure and ground state.", "In a chromate or an alkali metal's vanadate, the gap in r²SCAN can be too wide, as four were by 15 to 23% in our tests."], "caution": "Some of these results are doubtful; see the notes after them.", "values": {"host_band_gap_eV": 3.69, "stable_charges": [0, -1], "further_charges_may_be_stable": true, "transition_levels": [{"charges": "0/-1", "above_valence_band_eV": 0.76, "below_conduction_band_eV": 2.94}]}, "structure": {"origin_choice": 2, "cell": {"a": 7.23, "c": 6.254}, "sites": [["Ca", "4a", 0, 0.75, 0.125], ["Cr", "4b", 0, 0.25, 0.375], ["O", "16h", 0, 0.0702, 0.2154]], "relaxed_in": "r²SCAN", "starting_structure": "a measured one from the Crystallography Open Database"}, "ground_state": {"method": "r²SCAN", "program": "our DFT code", "energy_above_hull_meV_per_atom": 0, "magnetic_order": "none"}, "notes_on_the_results": {"notes": ["VASP then ran HSE06 on two of the defect's structures and on the perfect cell, with the atoms held. Those are the states that were stable in r²SCAN or might become so, and the hybrid hasn't tested any other charge. The valence-band top is the perfect cell's highest level, moved by r²SCAN's step from its k-point to the true top, and the gap of 3.7 eV is HSE06's by our DFT code.", "As the Fermi level rises through the gap, the defect's charge goes from 0 to −1. (0/−1) lies 0.76 eV above the valence-band top and 2.94 eV below the conduction-band bottom. No positive state was found to be stable in the gap (but no starting structure put a second hole into the first one's distortion).", "Counting from the valence-band top, the study from r²SCAN's energies, in the same gap, has (0/−1) at 1.23 eV. That study's energy at a charge of 0 isn't plain r²SCAN's, whose self-interaction tends to spread a carrier. The trapped hole's energy is taken from its orbital, as calculated in the same structure without that carrier.", "At a charge of −1, it has 4 O at 2.04 to 2.62 Å, where Ca had 8 O at 2.38 to 2.49 Å (of which 4 O are now 2.63 to 2.99 Å away), and lies 0.5 Å off the site. At a charge of 0, with one unpaired electron and 88% of the atoms' spin on three O and one Cr, it has 5 O at 2.04 to 2.64 Å, where Ca had 8 O at 2.38 to 2.49 Å (of which 3 O are now 2.80 to 3.04 Å away), and lies 0.6 Å off the site.", "At a charge of 0, HSE06 leaves a force of 1.6 eV/Å, net of any in the perfect cell, on an atom, so that state might gain up to some tenths of an eV by relaxing. With self-interaction taken out, the study in r²SCAN traps a hole 1.23 eV from the valence-band top, at a charge of 0. Methods can differ by half an eV or more on such a carrier, even on one structure."]}, "run_times": {"this_property": ["Our DFT code, r²SCAN single point (12 atoms, 4×4×4 k-mesh): 8 s on 4 vCPUs (Intel Xeon Platinum 8488C).", "Our DFT code, HSE06 single point (12 atoms, 4×4×4 k-mesh): 18 s on 16 vCPUs (Intel Xeon).", "Our DFT code, r²SCAN single point with band energies (12 atoms, 5×5×5 k-mesh, bands at 4 k-points): 8 s on 4 vCPUs (Intel Xeon).", "Our DFT code, r²SCAN DFPT Γ-point phonons, permittivity and Born charges with their ground state (12 atoms, 5×5×5 k-mesh, further k-points of its own for the field's response): 21 s on 16 vCPUs (AMD EPYC).", "pydefect, finite-size charge corrections, 21 runs: 2 s each on 4 vCPUs, summing to 42 s.", "Its runs, timed or not, include those on the perfect crystal, and the semilocal search for the defect's structures."]}}